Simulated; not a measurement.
{"formula": "PbBiFeTiO6", "space_group": "Imm2", "property": "orbital make-up of the electronic states", "method": {"name": "r²SCAN+U (U = 2.5 eV on Fe and 1.4 eV on Ti), with Löwdin's projections of the states", "program": "our DFT code", "known_error": "In our tests on eleven compounds of Cr to Ni, VASP's U, which acts on other orbitals than our DFT code's, gave the d states 1 to 9 points more of the valence edge, in one made the lowest empty state another band's, and moved the d states' centre up by up to 0.4 eV and the anion's p down by up to 0.6 in the five where those were compared, while another choice of orbitals often changes a share by 10 to 60% of itself."}, "notes": ["Our DFT code projects the states on free atoms' orbitals, made orthogonal by Löwdin's method, and our own script averages over energy, so counts and shares are approximate.", "A shell's centre is the mean energy of the middle 80% of its filled states, over all its element's atoms, and its marks are the means around their 10% and 90% points. Its count includes its share of the bonds, so a formally empty shell has one too.", "What a shell has below the lowest energy that is counted, as in the 2s bands of N, O and F, is left out, so its count can be short.", "Energies are from the valence-band top, and states are counted down to −12 eV, or −17 for Pb 6s and Bi 6s. A shell may have gaps between its marks, so its centre is a mean and needn't be a level. Weight in a distant band can pull a mark far out, and the centre too.", "The U lowers the filled states of the shell that it acts on and raises the empty ones, so these figures depend on its size.", "The shares of the highest filled and the lowest empty state are means over any states that are degenerate with them. Those within 0.3 eV can differ, since a flatter band nearby can outweigh that state.", "The rest of the states lies in shells that aren't named, such as most elements' outer s, or in no orbital, as between the atoms. Most metals' empty p shells aren't projected on, so their neighbours' counts and shares take in part of that weight.", "These states are calculated without spin–orbit coupling, which would split Bi 6p and Pb 6p.", "The remaining notes are on the crystal's structure and ground state.", "In our tests on oxides, the gap in r²SCAN with a U missed measured ones by 0.5 eV on average, and was about as often too wide as too narrow.", "With spin–orbit coupling a gap in r²SCAN+U is usually too narrow, so it needn't be nearer the real one than the gap without.", "r²SCAN+U can choose the wrong magnetic order, or give one to a crystal that really has none."], "values": {"filled_shells": {"Pb 6s": {"electrons_per_atom": 1.9, "centre_eV": -5.71, "lower_mark_eV": -7.6, "upper_mark_eV": -0.8}, "Pb 6p": {"electrons_per_atom": 0.9, "centre_eV": -3.45, "lower_mark_eV": -5.3, "upper_mark_eV": -1.4}, "Bi 6s": {"electrons_per_atom": 1.7, "centre_eV": -8.88, "lower_mark_eV": -10.0, "upper_mark_eV": -2.0}, "Bi 6p": {"electrons_per_atom": 1.3, "centre_eV": -3.97, "lower_mark_eV": -5.7, "upper_mark_eV": -1.9}, "Fe 3d": {"electrons_per_atom": 5.7, "centre_eV": -5.69, "lower_mark_eV": -7.0, "upper_mark_eV": -1.8}, "Ti 3d": {"electrons_per_atom": 1.9, "centre_eV": -3.59, "lower_mark_eV": -5.7, "upper_mark_eV": -1.9}, "O 2p": {"electrons_per_atom": 5.0, "centre_eV": -2.94, "lower_mark_eV": -5.6, "upper_mark_eV": -1.1}}, "shares_within_0.3_eV_of_the_valence_band_top_percent": {"O 2p": 67, "Pb 6s": 22, "Fe 3d": 4, "Pb 6p": 3, "Ti 3d": 1, "Bi 6s": 1, "Bi 6p": 1, "the rest": 1}, "shares_within_0.3_eV_of_the_conduction_band_bottom_percent": {"Fe 3d": 80, "Ti 3d": 9, "Bi 6p": 5, "O 2p": 2, "Pb 6p": 1, "the rest": 2}, "shares_of_the_highest_filled_state_percent": {"O 2p": 71, "Pb 6s": 23, "Pb 6p": 2, "Bi 6s": 1, "Fe 3d": 1, "Ti 3d": 1, "the rest": 1}, "shares_of_the_lowest_empty_state_percent": {"Fe 3d": 57, "Bi 6p": 22, "Ti 3d": 9, "Pb 6p": 4, "O 2p": 1, "Bi 6s": 1, "the rest": 7}}, "structure": {"cell": {"a": 5.389, "b": 5.4, "c": 9.185}, "sites": [["Pb", "2a", 0, 0, 0], ["Bi", "2a", 0, 0, 0.4675], ["Fe", "2b", 0, 0.5, 0.2565], ["Ti", "2b", 0, 0.5, 0.774], ["O", "2b", 0, 0.5, 0.0576], ["O", "2b", 0, 0.5, 0.5841], ["O", "8e", 0.2444, 0.2447, 0.327]], "relaxed_in": "r²SCAN+U (U = 2.5 eV on Fe and 1.4 eV on Ti)", "starting_structure": "a calculated one from the Materials Project"}, "ground_state": {"method": "r²SCAN+U", "program": "our DFT code", "energy_above_hull_meV_per_atom": 19, "magnetic_order": "antiferromagnetic"}, "run_times": {"this_property": ["Our DFT code, r²SCAN+U single point with density of states (20 atoms, 75 k-points, 660-point k-mesh for the density of states, spin-polarised): 1.7 min on 16 vCPUs (Intel Xeon)."]}}